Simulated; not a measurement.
{"guest": "Ag", "face": "θ-CuAl₂(001)", "about": "Ag in place of Al, from the face inwards. That bears on whether it gathers at the face of a growing film of CuAl2, or is buried in it. The face was cut from the crystal with a = 6.04, c = 4.87 Å, with Al outermost.", "method": "Plane-wave PAW DFT in VASP 6.6.1, with its usual datasets at 450 eV. rev-vdW-DF2 made the structures, from the proposals of the learned potential PET-MAD. RPBE, BEEF-vdW and r²SCAN+rVV10 are single points on those, with all lengths scaled to each one's own lattice. The face is an ideal one, in a small cell with no other defect, and energies are electronic unless they say otherwise. The slab is Al48Cu20, 11.9 Å thick with its lowest 24 atoms held, in a cell of 0.73 nm² by 25.7 Å. Its k-mesh is 3×3 for structures and 4×4 shifted for energies, which are extrapolated from a Gaussian smearing of 0.2 eV, and have a dipole correction. The slab's runs have no spin, and each state was tested for a magnet from one start in rev-vdW-DF2. Against rev-vdW-DF2's, lengths are +1.1% in RPBE, +0.4% in BEEF-vdW, -1.1% in r²SCAN+rVV10. The guest is counted from solid Ag, and the atom that it replaces from solid Al, which needn't be in equilibrium with this compound.", "search": "One Al atom was replaced in each of 3 of its planes. At each site, PET-MAD relaxed 32 starts up to 1.5 Å off the site, and DFT the lowest one or two that stayed within 2.4 Å of it and left the other atoms on theirs. Any structure in which whole planes of the film had slid was set aside, even if lower, since these values are for the unfaulted film. The guest may be lower between the atoms, on top of the face, or where a neighbour has filled the site, none of which is sought here, and nor is any barrier.", "known_errors": ["Our check against measurements, mostly quoted ones, had only lone atoms in pure metals, with no halogen and only two on a lattice site. It added the interstitials' zero-point energies. For the deepest H's energy against the enthalpy of solution in the bulk, in 14 cases (H), rev-vdW-DF2 was off by a mean 0.11 eV (24% of their mean size), and by 21% in the changes between them, which met our mark. The first figure is 42% in RPBE, 52% in BEEF-vdW and 23% in r²SCAN+rVV10. For the face's state against the deepest, beside the enthalpy of segregation, in 15 cases (C, S, Si and H), rev-vdW-DF2 was off by a mean 0.29 eV (23% of their mean size), and by 56% in the changes between them, which missed our mark. The first figure is 25% in RPBE, 25% in BEEF-vdW and 30% in r²SCAN+rVV10. Those on a lattice site were off by 0.70 eV (50%) and 0.75 eV (79%), against measurements that we had marked beforehand as weak.", "In random samples, the differences between a case's states and tops moved by a mean 0.01 eV (1% of their mean size) and at most 0.10 eV, in 174 cases, with two more k-points each way in rev-vdW-DF2. Lone atoms' formation energies then moved by a mean 0.01 eV (1% of their mean size) and at most 0.14 eV, in 171 cases. The Bader charges' grid wasn't tested.", "Our DFT code, a second code with its own datasets, differed on the energies between states and tops by a mean 0.02 eV (1% of their mean size) and at most 0.14 eV, in 122 cases, and in r²SCAN+rVV10 by a mean 0.02 eV (1% of their mean size) and at most 0.15 eV, in 122 cases. It didn't repeat the formation energies.", "On lattice sites, a larger slab moved those differences in rev-vdW-DF2 by a mean 0.11 eV (13% of their mean size) and at most 0.53 eV, in 18 cases, and the formation energies by a mean 0.09 eV (5% of their mean size) and at most 0.59 eV, in 20 cases.", "Between the atoms, a larger slab moved those differences in rev-vdW-DF2 by a mean 0.08 eV (4% of their mean size) and at most 0.37 eV, in 9 cases, and the formation energies by a mean 0.05 eV (4% of their mean size) and at most 0.20 eV, in 9 cases.", "With three times the starts, on the same potential, 1 of 119 states and 1 of 15 tops were new or over 0.05 eV lower."], "sites": [{"site_under_the_outermost_atoms_Å": 0.0, "the_guest_lies": "in the site", "formation_energy_eV": {"rev-vdW-DF2": 0.18, "RPBE": 0.04, "BEEF-vdW": 0.08, "r²SCAN+rVV10": 0.27, "range": "0.23 eV, 161% of their mean size", "signs": "agree"}, "energy_over_that_at_4.7_Å_eV": {"rev-vdW-DF2": -0.21, "RPBE": -0.37, "BEEF-vdW": -0.4, "r²SCAN+rVV10": -0.26, "range": "0.19 eV, 61% of their mean size", "signs": "agree"}, "in_rev-vdW-DF2": {"move_off_the_site_Å": 0.57, "height_over_the_clean_face's_outermost_atoms_Å": 0.38, "nearest_neighbours_Å": {"Cu": [2.64, 2.65], "Al": [2.65, 2.87, 2.87, 2.87]}, "bader_charge_e": -0.51, "largest_move_of_a_film_atom_Å": 0.43, "it_and_its_neighbours_Å": "Ag 0.00 0.00 0.38; Cu -0.42 -2.20 -1.02; Al 2.62 0.02 -0.03; Cu -0.41 2.23 -1.01; Al -1.14 0.02 -2.26; Al -2.52 1.33 0.02; Al -2.52 -1.33 0.02"}}, {"site_under_the_outermost_atoms_Å": 2.3, "the_guest_lies": "in the site", "formation_energy_eV": {"rev-vdW-DF2": 0.42, "RPBE": 0.47, "BEEF-vdW": 0.54, "r²SCAN+rVV10": 0.57, "range": "0.15 eV, 30% of their mean size", "signs": "agree"}, "energy_over_that_at_4.7_Å_eV": {"rev-vdW-DF2": 0.03, "RPBE": 0.05, "BEEF-vdW": 0.06, "r²SCAN+rVV10": 0.05, "range": "0.03 eV, of values near zero", "signs": "too near zero to tell"}, "in_rev-vdW-DF2": {"move_off_the_site_Å": 0.21, "height_over_the_clean_face's_outermost_atoms_Å": -2.42, "nearest_neighbours_Å": {"Al": [2.63, 2.81, 2.82, 2.9, 2.9, 2.98, 2.99, 3.15, 3.15], "Cu": [2.64, 2.65, 2.79, 2.79]}, "bader_charge_e": -0.78, "largest_move_of_a_film_atom_Å": 0.22, "it_and_its_neighbours_Å": "Ag 0.00 0.00 -2.42; Al 2.62 0.00 -2.25; Cu -0.96 -2.22 -3.49; Cu -0.96 2.22 -3.49; Cu -0.94 2.20 -0.99; Cu -0.95 -2.20 -0.99; Al -1.70 0.00 -4.65; Al -1.58 0.00 -0.08; Al 1.19 -1.37 -4.68; Al 1.19 1.37 -4.68; Al 1.16 1.30 0.00; Al 1.15 -1.32 0.01; Al 1.21 2.91 -2.29; Al 1.21 -2.91 -2.29"}}, {"site_under_the_outermost_atoms_Å": 4.7, "the_guest_lies": "in the site", "formation_energy_eV": {"rev-vdW-DF2": 0.39, "RPBE": 0.41, "BEEF-vdW": 0.48, "r²SCAN+rVV10": 0.52, "range": "0.13 eV, 29% of their mean size", "signs": "agree"}, "in_rev-vdW-DF2": {"move_off_the_site_Å": 0.16, "height_over_the_clean_face's_outermost_atoms_Å": -4.67, "nearest_neighbours_Å": {"Al": [2.66, 2.87, 2.92, 2.97, 2.98, 3.02, 3.03, 3.14, 3.14], "Cu": [2.68, 2.69, 2.69, 2.69]}, "bader_charge_e": -0.66, "largest_move_of_a_film_atom_Å": 0.1, "it_and_its_neighbours_Å": "Ag 0.00 0.00 -4.67; Al -2.66 0.00 -4.68; Cu 0.94 2.20 -3.45; Cu 0.94 -2.20 -3.45; Cu 0.94 -2.20 -5.90; Cu 0.94 2.20 -5.90; Al 1.69 0.00 -2.34; Al 1.67 0.00 -7.06; Al -1.20 1.34 -2.30; Al -1.20 -1.35 -2.30; Al -1.20 -1.36 -7.09; Al -1.20 1.36 -7.09; Al -1.21 -2.90 -4.69; Al -1.20 2.90 -4.69"}}], "run_times": ["rev-vdW-DF2 single points on a crystal at several volumes in VASP, 3 runs (1 to 6 atoms): 347 to 532 s each on 16 vCPUs (AMD EPYC).", "RPBE single points on a crystal at several volumes in VASP, 3 runs (1 to 6 atoms): 19 to 125 s each on 16 vCPUs (AMD EPYC).", "BEEF-vdW single points on a crystal at several volumes in VASP, 3 runs (1 to 6 atoms): 347 to 625 s each on 16 vCPUs (AMD EPYC).", "r²SCAN+rVV10 single points on a crystal at several volumes in VASP, 3 runs (1 to 6 atoms): 100 to 693 s each on 16 vCPUs (AMD EPYC).", "a search with the learned potential PET-MAD, 4 runs (68 atoms): 62 to 99 s each on 16 vCPUs (AMD EPYC).", "rev-vdW-DF2 relaxation of a slab in VASP, with the learned potential PET-MAD choosing the steps, 5 runs (68 atoms): 501 to 927 s each on 16 vCPUs (AMD EPYC, Intel Xeon).", "rev-vdW-DF2 single point on a slab in VASP, with Bader's charges by critic2, 4 runs (68 atoms): 347 to 502 s each on 16 vCPUs (AMD EPYC, Intel Xeon).", "RPBE, BEEF-vdW and r²SCAN+rVV10 single points on a slab in VASP, 4 runs (68 atoms): 1,559 to 2,321 s each on 16 vCPUs (AMD EPYC, Intel Xeon).", "rev-vdW-DF2 test for spin in VASP, 4 runs (68 atoms): 1,417 to 4,495 s each on 16 vCPUs (AMD EPYC, Intel Xeon)."]}